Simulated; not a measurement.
{"formula": "Ba2PdAu4Ga3", "space_group": "P-4m2", "property": "electric field gradients and quadrupole couplings", "method": {"name": "r²SCAN", "program": "our DFT code", "known_error": "These runs use's own PAW data, which differ from the ground state's."}, "notes": ["The gradients are for atoms at rest. Vzz is the tensor's principal value of largest size. A coupling is the size of eQVzz/h, for the isotope's tabulated quadrupole moment Q (Stone, IAEA, INDC(NDS)-0833, 2021). A site's number counts its element's sites in the structure's order.", "Spin–orbit coupling is left out, which can move the gradients at and beside Au. In our tests it moved some heavy elements' by next to nothing, and Bi's in Bi₂Se₃ by over half."], "caution": "Some of these results are doubtful; see the notes after them.", "values": {"sites": {"Ba": {"Vzz_1e21_V_per_m2": -1.39, "asymmetry": 0.05, "isotope": "137Ba", "quadrupole_coupling_size_MHz": 7.95, "highest_NQR_line_MHz": 3.97}, "Pd": {"Vzz_1e21_V_per_m2": 1.68, "asymmetry": 0.0, "isotope": "105Pd", "quadrupole_coupling_size_MHz": 26.8, "highest_NQR_line_MHz": 8.05}, "Au1": {"Vzz_1e21_V_per_m2": 9.3, "asymmetry": 0.0, "Vzz_axis": "along c", "isotope": "197Au", "quadrupole_coupling_size_MHz": 123, "highest_NQR_line_MHz": 61.5}, "Au2": {"Vzz_1e21_V_per_m2": 8.87, "asymmetry": 0.0, "Vzz_axis": "along c", "isotope": "197Au", "quadrupole_coupling_size_MHz": 117, "highest_NQR_line_MHz": 58.6}, "Au3": {"Vzz_1e21_V_per_m2": -10.6, "asymmetry": 0.02, "Vzz_axis": "along c (towards a neighbouring Ga)", "isotope": "197Au", "quadrupole_coupling_size_MHz": 140, "highest_NQR_line_MHz": 70.2}, "Ga1": {"Vzz_1e21_V_per_m2": -3.67, "asymmetry": 0.0, "isotope": "69Ga", "quadrupole_coupling_size_MHz": 15.2, "highest_NQR_line_MHz": 7.59}, "Ga2": {"Vzz_1e21_V_per_m2": -1.35, "asymmetry": 0.21, "isotope": "69Ga", "quadrupole_coupling_size_MHz": 5.56, "highest_NQR_line_MHz": 2.8}}}, "structure": {"cell": {"a": 4.604, "c": 10.741}, "sites": [["Ba", "2g", 0, 0.5, 0.2425], ["Pd", "1a", 0, 0, 0], ["Au", "1c", 0.5, 0.5, 0.5], ["Au", "1d", 0, 0, 0.5], ["Au", "2g", 0, 0.5, 0.8623], ["Ga", "1b", 0.5, 0.5, 0], ["Ga", "2g", 0, 0.5, 0.6186]], "relaxed_in": "r²SCAN", "starting_structure": "a calculated one from the Alexandria database"}, "ground_state": {"method": "r²SCAN", "program": "our DFT code", "energy_above_hull_meV_per_atom": 96, "magnetic_order": "none"}, "notes_on_the_results": {"notes": ["At Au1, a coarser mesh of k-points changes the gradient by 5%.", "By Löwdin's projections in our DFT code, Au1's d orbitals hold 9.61 electrons, and dxy + dx²−y² − (dxz + dyz)/2 − dz² is −0.01, with z along the axis of Vzz; Au2's d orbitals hold 9.61 electrons, and dxy + dx²−y² − (dxz + dyz)/2 − dz² is −0.01, with z along the axis of Vzz; Au3's d orbitals hold 9.63 electrons, and dxy + dx²−y² − (dxz + dyz)/2 − dz² is +0.02, with z along the axis of Vzz. These counts move charge from anions to cations, so they compare only between sites with like neighbours, and to about 0.03 electron. A positive imbalance makes Vzz more positive, but uneven p orbitals, which aren't counted, often outweigh it.", "The gradient at Pd is what is left of large parts that cancel. In our repeats of gradients over 0.3 × 10²¹ V/m² that passed our other checks, our DFT code's and VASP's sizes differed by over a quarter at 3 of 36 sites of Pd.", "The gradient at Au1, Au2 and Au3 is less sure than the known error says. Those of linear gold(I) were 11 to 38% too small, and those of square-planar gold(III) up to 1.9 mm/s off, most of all where the measured one is near zero.", "At Ba, Pd, Ga1 and Ga2, a coarser mesh of k-points may change the gradient by up to a quarter, or by 0.04 × 10²¹ V/m² where it is small."]}, "run_times": {"this_property": ["Our DFT code, r²SCAN single point with electric field gradients (10 atoms, 1,690 k-points): 3.2 min on 4 vCPUs (Intel Xeon).", "Our DFT code, r²SCAN single point with electric field gradients on a coarser k-mesh as a check (10 atoms, 784 k-points): 75 s on 4 vCPUs (Intel Xeon).", "Our DFT code, r²SCAN single point (10 atoms, 384 k-points): 92 s on 4 vCPUs (Intel Xeon).", "Together these used 24 vCPU-minutes."]}}